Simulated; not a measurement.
{"formula": "CaNi2O4", "space_group": "I4_1/amd", "property": "effective masses", "method": {"name": "r²SCAN+U without spin–orbit coupling or phonons, as the bare bands' conductivity masses, averaged over each edge's carriers at 300 K", "program": "The DFT code and BoltzTraP2 26.3.1", "known_error": "We have no test on magnets, whose masses depend strongly on the functional and the U."}, "notes": ["A carrier's mass is the harmonic mean over directions.", "The distance to the next band is the least at one k-point, among the states within 0.1 eV of the edge.", "A density-of-states mass is that of one band with both spins which would hold as many carriers.", "The moments are held in their order, which a real crystal may have lost at 300 K. Another order, even of nearly the same energy, can halve or double a heavy mass.", "These masses can depend strongly on the U, and with the same U two codes differed by a quarter in one of our tests. Real carriers in such a crystal may hop as small polarons, which are left out.", "Coordinates of k are in the reciprocal axes of the conventional cell.", "The remaining notes are on the crystal's structure and ground state.", "In our tests on oxides, the gap in r²SCAN with a U missed measured ones by 0.5 eV on average, and was about as often too wide as too narrow.", "r²SCAN+U can choose the wrong magnetic order, or give one to a crystal that really has none."], "caution": "Some of these results are doubtful; see the notes after them.", "structure": {"origin_choice": 2, "cell": {"a": 5.696, "c": 9.745}, "sites": [["Ca", "4a", 0, 0.75, 0.125], ["Ni", "8d", 0, 0, 0.5], ["O", "16h", 0, 0.0328, 0.2747]], "relaxed_in": "r²SCAN+U (U = 2.4 eV on Ni)", "starting_structure": "a calculated one from the Materials Project"}, "values": {"electron_mass_mₑ": 1.1, "electron_masses_by_direction_mₑ": {"in the ab plane": 0.91, "along c": 2.4}, "electron_density_of_states_mass_mₑ": 1.9, "effective_density_of_conduction_states_at_300_K_per_cm3": 6.7e+19, "conduction_bottom_at": "zone-boundary point k = (0.5, 0.5, 0.5)", "distance_to_the_next_conduction_band_of_its_spin_eV": 0.0, "distance_to_the_conduction_bottom_of_the_other_spin_eV": 1.55, "hole_mass_mₑ": 1.4, "hole_masses_by_direction_mₑ": {"in the ab plane": 2.5, "along c": 0.74}, "hole_density_of_states_mass_mₑ": 0.99, "effective_density_of_valence_states_at_300_K_per_cm3": 2.5e+19, "valence_top_at": "Γ", "distance_to_the_next_valence_band_of_its_spin_eV": 0.23, "distance_to_the_valence_top_of_the_other_spin_eV": 0.7}, "ground_state": {"method": "r²SCAN+U", "program": "dft", "energy_above_hull_meV_per_atom": 99, "magnetic_order": "ferromagnetic"}, "notes_on_the_results": {"notes": ["The gap of these bands, 0.48 eV, is well under HSE06's, 1.99, but HSE06 can overstate the gaps of such compounds, so either may be the nearer.", "The real crystal may be a metal, without these band edges.", "The remaining notes are on the crystal's structure and ground state.", "Another structure of this formula, one from the Materials Project in space group Pnma, lies 90 meV per atom below the crystal.", "The gap depends on the magnetic order: on the k-points of the final runs in r²SCAN+U, an order with opposed spins at +3.0 meV per Ni has a gap about 0.4 eV wider than the given order's."]}, "run_times": {"this_property": ["r²SCAN+U single point with band energies, 6 runs (14 atoms, 256 k-points, spin-polarised): from 11 s (bands at 39 k-points) to 36 s (bands at 320 k-points) on 16 vCPUs (AMD EPYC), summing to 2.3 min.", "r²SCAN+U single point with band energies (14 atoms, 256 k-points, bands at 1 k-point, spin-polarised): 20 s on 4 vCPUs (AMD EPYC).", "BoltzTraP2, band interpolation and Boltzmann transport (14 atoms, 8 bands, 486 irreducible k-points): 20 s on 4 vCPUs (AMD EPYC).", "Together these used 39 vCPU-minutes."]}}